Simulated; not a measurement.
{"formula": "Sr3GeO", "space_group": "Pnma", "property": "Seebeck coefficient against doping and temperature", "of": {"carriers": "holes"}, "method": {"name": "Boltzmann equation at a constant relaxation time, on r²SCAN's bands with spin–orbit coupling and without rVV10", "program": "The DFT code and BoltzTraP2 26.3.1", "known_error": "In our tests on 18 doped crystals with gaps under 1 eV in r²SCAN, it missed 76 measured coefficients by 24 μV/K in the median, and nine in ten by under 100. Our checks add no k-points between the lines that a note describes, so a value can occasionally be off by several times what they show, above all where many bands cross near an edge, as in a supercell."}, "notes": ["The undoped values hang on the gap, and the coefficient above all on the assumption that electrons and holes have the same relaxation time. At 300 K they hold only for a perfect crystal, since a real one's defects can outnumber so few carriers.", "Each mass is that of one parabolic band with as many holes and the same conductivity or Seebeck coefficient. Those are of the holes alone, and count the undoped crystal's own among them.", "The values without an axis are for grains of all orientations side by side.", "While one sign of carrier conducts, the coefficient depends on how the relaxation time changes with energy, and not on its length. The second set of values has scattering in proportion to the density of states, which in doped crystals missed measurements by more, nearly always falling short, and sometimes had the wrong sign.", "The highest power factor is sought among the dopings of 10¹⁷ to 10²¹ per cm³ that give the coefficient the carriers' own sign, and leave the Fermi level within 0.5 eV of the gap.", "Doping only moves the Fermi level in the static crystal's bands, which is crude at 10²¹ per cm³. Phonon drag and polarons are left out, and whether the crystal can be so doped or so heated isn't calculated."], "caution": "Some of these results are doubtful; see the notes after them.", "values": {"net_doping_per_cm3": [1e+18, 1e+19, 1e+20, 1e+21], "seebeck_coefficient_microvolt_per_K": {"300 K": [388, 208, 89, 30], "600 K": [495, 325, 163, 57], "900 K": [114, 366, 219, 82]}, "seebeck_coefficient_with_scattering_by_density_of_states_microvolt_per_K": {"300 K": [292, 125, 28, -7], "600 K": [386, 222, 73, -8], "900 K": [null, 253, 119, 1]}, "seebeck_coefficient_by_axis_microvolt_per_K": {"a": {"300 K": [null, null, 90, 31], "600 K": [500, 326, 165, 59], "900 K": [128, 371, 221, 85]}, "b": {"300 K": [null, null, 89, 28], "600 K": [487, 325, 162, 53], "900 K": [null, 358, 217, 79]}, "c": {"300 K": [null, null, 88, 30], "600 K": [498, 322, 161, 57], "900 K": [159, 370, 217, 81]}}, "conductivity_over_relaxation_time_1e18_per_ohm_m_s": {"300 K": [null, null, 7.3, 44], "600 K": [0.08, 0.76, 6.6, 41], "900 K": [0.23, 0.65, 5.6, 35]}, "conductivity_over_relaxation_time_by_axis_1e18_per_ohm_m_s": {"a": {"300 K": [null, null, 7.2, 45], "600 K": [0.079, 0.75, 6.6, 42], "900 K": [0.22, 0.65, 5.7, 36]}, "b": {"300 K": [null, null, 7.0, 42], "600 K": [0.077, 0.73, 6.4, 38], "900 K": [0.24, 0.63, 5.4, 33]}, "c": {"300 K": [null, null, 7.6, 45], "600 K": [0.083, 0.8, 6.9, 42], "900 K": [0.22, 0.67, 5.8, 36]}}, "undoped_seebeck_coefficient_microvolt_per_K": {"300 K": null, "600 K": null, "900 K": -14}, "undoped_seebeck_coefficient_with_scattering_by_density_of_states_microvolt_per_K": {"300 K": null, "600 K": null, "900 K": null}, "undoped_seebeck_coefficient_by_axis_microvolt_per_K": {"a": {"300 K": null, "600 K": null, "900 K": -2}, "b": {"300 K": null, "600 K": null, "900 K": null}, "c": {"300 K": null, "600 K": null, "900 K": 33}}, "undoped_conductivity_over_relaxation_time_1e18_per_ohm_m_s": {"300 K": 3.5e-05, "600 K": 0.02, "900 K": 0.22}, "undoped_conductivity_over_relaxation_time_by_axis_1e18_per_ohm_m_s": {"a": {"300 K": null, "600 K": 0.018, "900 K": 0.22}, "b": {"300 K": 4.7e-05, "600 K": 0.024, "900 K": 0.25}, "c": {"300 K": null, "600 K": 0.018, "900 K": 0.21}}, "undoped_carriers_of_each_sign_per_cm3": {"300 K": 170000000000000.0, "600 K": 1.2e+17, "900 K": 1.7e+18}, "fermi_level_below_the_valence_band_top_eV": {"300 K": [-0.04, 0.03, 0.14, 0.39], "600 K": [-0.16, -0.04, 0.11, 0.37], "900 K": [-0.25, -0.13, 0.06, 0.34]}, "conductivity_mass_in_electron_masses": {"300 K": [null, null, 0.39, 0.64], "600 K": [0.36, 0.37, 0.42, 0.69], "900 K": [0.45, 0.46, 0.5, 0.8]}, "seebeck_mass_in_electron_masses": {"300 K": [0.44, 0.48, 0.68, 0.99], "600 K": [0.6, 0.62, 0.74, 0.96], "900 K": [0.74, 0.75, 0.81, 0.95]}, "highest_power_factor_over_relaxation_time_1e10_W_per_m_K2_s": {"300 K": null, "600 K": 19, "900 K": 32}, "doping_at_that_power_factor_per_cm3": {"300 K": null, "600 K": 3e+20, "900 K": 3e+20}, "seebeck_coefficient_at_that_power_factor_microvolt_per_K": {"300 K": null, "600 K": 115, "900 K": 144}, "with_a_coefficient_of_at_least_100_microvolt_per_K": {"highest_power_factor_over_relaxation_time_1e10_W_per_m_K2_s": {"300 K": null}, "doping_at_that_power_factor_per_cm3": {"300 K": null}, "seebeck_coefficient_at_that_power_factor_microvolt_per_K": {"300 K": null}}, "gap_of_these_bands_eV": 0.53}, "structure": {"cell": {"a": 7.109, "b": 10.06, "c": 7.109}, "sites": [["Sr", "4c", 0.0073, 0.25, 0.0575], ["Sr", "8d", 0.2234, 0.0298, 0.7231], ["Ge", "4c", 0.4804, 0.25, -0.0045], ["O", "4a", 0, 0, 0]], "relaxed_in": "r²SCAN+rVV10", "starting_structure": "a measured one from the Crystallography Open Database"}, "ground_state": {"method": "r²SCAN+rVV10", "program": "dft", "energy_above_hull_meV_per_atom": 0, "magnetic_order": "none"}, "notes_on_the_results": {"notes": ["The undoped crystal's own electrons and holes change the coefficient by 10 μV/K or more up to 10¹⁸ per cm³ at 600 K and up to 10¹⁹ at 900 K, and the second set's often at heavier doping and lower temperature too. Those values hang on the gap, and on giving electrons and holes the same relaxation time. r²SCAN usually makes a gap too narrow. HSE06 gives these bands a gap of 0.70 eV.", "The bands have a gap of 0.53 eV, against a gap of 0.56 eV without spin–orbit coupling.", "Within 0.3 eV of their top, the valence bands have maxima at Γ (one valley), at Γ (one valley, 0.03 eV lower) and at Γ (one valley, 0.15 eV lower).", "The sums count the calculated bands' states within 1.2 eV of the band edges, with BoltzTraP2's limit on the Fermi function's argument (fd._FD_XMAX) set to 60. For the second set, our script finds the mean squared velocity at each energy in bins of 0.005 meV, on up to eight randomly shifted k-meshes.", "BoltzTraP2 interpolated the bands from 584 k-points that symmetry leaves distinct, and misses further points near the edges by about 1 meV. The crystal's lattice planes lie up to 10.1 Å apart, so each k-point near a band edge was put on a line of 16 across the zone, at right angles to those planes. As a check, the sums were repeated with lines of half as many, and with a Fourier series that is smoother from one line to the next, each time with other random shifts. That changes the given tables of Seebeck coefficients and conductivities by 5% or less, with a coefficient's size taken as at least 86 μV/K and at most 500. Any that it changes by over 5%, or doesn't give, is null, as is an axis's coefficient wherever its conductivity is. So is any mass or power factor that rests on one, or itself changes by over 10%, or whose best doping isn't settled.", "The remaining notes are on the crystal's structure and ground state.", "At its size, the gap in r²SCAN+rVV10 is typically 20 to 40% too narrow, by our tests, and can be under half the real one."]}, "run_times": {"this_property": ["r²SCAN single point, 2 runs (20 atoms): 15 s (24 k-points) and 24 s (72 k-points) on 4 vCPUs (AMD EPYC).", "r²SCAN single point with band energies (20 atoms, 54 k-points, bands at 74 k-points): 22 s on 16 vCPUs (AMD EPYC).", "r²SCAN single point with band energies (20 atoms, 54 k-points, bands at 5 k-points): 21 s on 4 vCPUs (AMD EPYC).", "r²SCAN+SOC single point with band energies, 7 runs (20 atoms, 36 k-points): from 31 s (bands at 24 k-points) to 9.8 min (bands at 153 k-points) on 16 vCPUs, summing to 24 min.", "BoltzTraP2, band interpolation and Boltzmann transport, 3 runs (20 atoms, 18 bands): from 14 s (584 irreducible k-points) to 21 s (376 irreducible k-points) on 4 vCPUs (AMD EPYC), summing to 55 s.", "BoltzTraP2, band interpolation and search for valleys (20 atoms, 18 bands, 132 irreducible k-points): 4 s on 4 vCPUs (AMD EPYC).", "Together these used 6.7 vCPU-hours."]}}